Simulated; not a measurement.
{"formula": "CuC5N2H5I", "space_group": "P-1", "property": "relaxed structure and formation energy", "method": {"name": "r²SCAN+rVV10", "program": "dft", "known_error": "On molecular and organic crystals with hydrogen in our tests, none with a Hubbard U, it put 14 formation energies 0.1 eV per atom below their measured enthalpies, and made volumes 5% too small, on average. Its competing phases and elements may have used any of our builds. Put on one zero, their energies agreed within 0.13 meV per atom in nine of ten, but about one magnetic run in fifty ended in another state."}, "notes": ["The values with spin–orbit coupling rest on a further run, with no atom moved. All the others leave it out.", "The hull is built from a list of measured and predicted phases of these elements, in the same method. Most of those were relaxed by a learned potential and then loosely by DFT, which in a few left the potential's cell as it was.", "In our tests the cohesive energies of 22 transition metals missed by 0.4 eV per atom on average, and a compound carries its elements' errors in proportion.", "The formation energy leaves out zero-point energy, which matters with so much hydrogen.", "An organic compound can lie far above the hull and still keep, since its bonds change only over high barriers.", "A label such as C1 counts that element's sites, in the structure's order.", "The formation energy is relative to fcc Cu, graphite, N₂ molecules, H₂ molecules and solid I₂.", "Our list of phases has no other structure of this formula, so none was compared.", "r²SCAN binds monovalent Cu in halides too weakly against divalent Cu and the metal, by 0.3 to 0.5 eV for each Cu atom in our tests against measurement. So it makes the real CuCl, CuBr and CuI unstable, and halides with less Cu too stable.", "r²SCAN+rVV10 puts Cu's and Ag's filled d levels too high, so such a compound's gap is typically 0.6 to 1.1 eV too narrow, and can close."], "structure": {"cell": {"a": 4.14, "b": 7.679, "c": 10.501, "alpha": 88.56, "beta": 87.9, "gamma": 79.14}, "sites": [["Cu", "2i", 0.1881, 0.3786, 0.0613], ["C", "2i", 0.1332, 0.5621, 0.6574], ["C", "2i", 0.133, 0.2782, 0.3353], ["C", "2i", 0.3871, 0.0118, 0.6752], ["C", "2i", 0.455, 0.0465, 0.4393], ["C", "2i", 0.4823, 0.912, 0.783], ["N", "2i", 0.2139, 0.19, 0.4434], ["N", "2i", 0.2814, 0.2345, 0.2202], ["H", "2i", 0.0286, 0.4452, 0.6376], ["H", "2i", 0.1956, 0.1287, 0.6798], ["H", "2i", 0.2609, 0.5363, 0.7469], ["H", "2i", 0.3054, 0.5787, 0.579], ["H", "2i", 0.3652, 0.9472, 0.8752], ["I", "2i", 0.2355, 0.7144, 0.0854]], "relaxed_in": "r²SCAN+rVV10", "before_relaxation": {"source": "a measured one from the Crystallography Open Database", "space_group": "P-1", "cell": {"a": 4.2, "b": 7.751, "c": 10.593, "alpha": 88.54, "beta": 88.19, "gamma": 78.01}, "sites": [["Cu", "2i", 0.2129, 0.3763, 0.0587], ["C", "2i", 0.1212, 0.5611, 0.661], ["C", "2i", 0.1448, 0.2774, 0.3338], ["C", "2i", 0.385, 0.0132, 0.672], ["C", "2i", 0.4584, 0.046, 0.439], ["C", "2i", 0.4757, 0.9158, 0.7802], ["N", "2i", 0.2185, 0.1904, 0.4425], ["N", "2i", 0.2921, 0.2322, 0.2217], ["H", "2i", 0.028, 0.471, 0.649], ["H", "2i", 0.234, 0.103, 0.672], ["H", "2i", 0.246, 0.552, 0.742], ["H", "2i", 0.278, 0.558, 0.596], ["H", "2i", 0.369, 0.958, 0.862], ["I", "2i", 0.2206, 0.7156, 0.0807]]}}, "values": {"formation_energy_eV_per_atom": -0.06, "energy_above_hull_meV_per_atom": 195, "cohesive_energy_eV_per_atom": 4.73, "band_gap_eV": 0.74, "gap_is_direct": true, "least_direct_gap_eV": 0.74, "density_g_per_cm3": 2.87, "volume_Å3_per_atom": 11.7, "magnetic_order": "none", "formation_energy_with_spin_orbit_eV_per_atom": -0.058, "band_gap_with_spin_orbit_eV": 0.68, "least_direct_gap_with_spin_orbit_eV": 0.68, "dimensions_of_bonding": 2, "is_polar": false, "nearest_neighbours_Å": {"C–H": 1.08, "C–N": 1.33, "Cu–N": 1.99, "Cu–I": 2.59}, "neighbours": {"Cu": "1 N at 1.99 Å, 1 Cu at 2.55 Å and 3 I (1 at 2.59, 1 at 2.64 and 1 at 2.78 Å) [CuNI₃, with angles of 96 to 122°]", "C1": "3 H (2 at 1.09 and 1 at 1.10 Å) and 1 C at 1.49 Å", "C2": "2 N at 1.33 and 1.36 Å and 1 C at 1.49 Å", "C3": "1 H at 1.08 Å and 2 C at 1.38 and 1.39 Å (C–C–C 117°)", "C4": "1 N at 1.34 Å and 2 C at 1.39 and 1.47 Å", "C5": "1 H at 1.08 Å, 1 N at 1.34 Å and 1 C at 1.38 Å (N–C–C 122°)", "N1": "2 C at 1.33 and 1.34 Å (118° apart)", "N2": "2 C at 1.34 and 1.36 Å (117° apart) and 1 Cu at 1.99 Å", "H1, H2, H3, H4 and H5": "1 C at 1.08 to 1.10 Å", "I": "3 Cu (1 at 2.59, 1 at 2.64 and 1 at 2.78 Å)"}, "shortest_distances_of_other_pairs_Å": {"Cu–C": 2.89}, "lowest_mixture_of_other_formulas": [{"formula": "NH4I", "space_group": "P4/nmm", "share_of_atoms": 0.429, "formation_energy_eV_per_atom": -0.499, "structure_is_from": "the Materials Project"}, {"formula": "C", "share_of_atoms": 0.321}, {"formula": "C3H6N6", "space_group": "P2_1/c", "share_of_atoms": 0.179, "formation_energy_eV_per_atom": -0.23}, {"formula": "Cu", "share_of_atoms": 0.071}], "energy_above_that_mixture_meV_per_atom": 195}, "measured": ["Measured at 200 K: a = 4.200 Å, b = 7.751 Å, c = 10.593 Å, α = 88.54°, β = 88.19° and γ = 78.01° (Janiak et al., Journal of the Chemical Society, Dalton Transactions, 1999; COD 7702404). The relaxed volume is 2.8% smaller. In the measured cell, the relaxed fractional coordinates put every atom but H within 0.11 Å of its measured place, and every H within 0.28 Å. A measured place of H is often rough, above all where it was found with X-rays, which hardly see H and put it too near the atom that it is bonded to.", "Measured: volume 12.04 Å³/atom (200 K, diffraction)."], "notes_on_the_results": {"notes": ["DFT reaches this structure both by itself and after a learned potential has taken the relaxation's first steps. No distortion of lower symmetry was looked for, except any that an order of spins or orbitals brings, so the crystal may be unstable against one.", "Through its 1 N and 3 I, Cu shares edges with 2 Cu, and corners with 2 Cu (Cu–I–Cu 101°). That count leaves out C.", "The strongest bonds, judged by their lengths, form layers, and the shortest contact between those is H–H at 2.43 Å. Between atoms other than H it is C–I at 3.62 Å.", "No moments survive from a start with parallel spins.", "The band gap is direct, at Γ."]}, "run_times": {"relaxation_and_ground_state": ["The learned potential PET-MAD, first guess at the structure, which DFT may not use (28 atoms): 14 s on 4 vCPUs (Intel Xeon).", "r²SCAN+rVV10 single point, 5 runs (28 atoms): from 7 s (36 k-points) to 19 s (30 k-points, spin-polarised) on 16 vCPUs (AMD EPYC), summing to 71 s.", "r²SCAN+rVV10 relaxation, 4 runs (28 atoms): from 13 s (30 k-points, 6 steps) to 39 s (56 k-points, 15 steps) on 16 vCPUs (AMD EPYC), summing to 87 s.", "r²SCAN+rVV10 single point with band energies, 2 runs (28 atoms, 72 k-points): 11 s (bands at 7 k-points) and 23 s (bands at 196 k-points) on 16 vCPUs (AMD EPYC).", "r²SCAN+rVV10+SOC single point with band energies (28 atoms, 36 k-points, bands at 12 k-points): 21 s on 16 vCPUs (AMD EPYC).", "Together these used 58 vCPU-minutes."]}}